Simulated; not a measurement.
{"formula": "HfV4W", "space_group": "F-43m", "property": "relaxed structure and formation energy", "method": {"name": "r²SCAN", "program": "dft", "known_error": "On alloys and other crystals with few anions or none in our tests, it missed measured formation enthalpies by 0.05 eV per atom and volumes by 1.5% on average. Its competing phases and elements may have used any of our builds. Put on one zero, their energies agreed within 0.13 meV per atom in nine of ten, but about one magnetic run in fifty ended in another state."}, "notes": ["A learned potential took the relaxation's first steps, and DFT finished it. No distortion of lower symmetry was looked for, except any that an order of spins or orbitals brings, so the crystal may be unstable against one.", "The values with spin–orbit coupling rest on a further run, with no atom moved and the spins started along c. All the others leave it out.", "The hull is built from a list of measured and predicted phases of these elements, in the same method. Most of those were relaxed by a learned potential and then loosely by DFT, which in a few left the potential's cell as it was.", "In our tests the cohesive energies of 22 transition metals missed by 0.4 eV per atom on average, and a compound carries its elements' errors in proportion.", "The states at the Fermi level are averaged over about 0.1 eV.", "The formation energy is relative to hcp Hf, bcc V and bcc W.", "Our list of phases has no other structure of this formula, so none was compared."], "caution": "Some of these results are doubtful; see the notes after them.", "structure": {"cell": {"a": 7.113}, "sites": [["Hf", "4a", 0, 0, 0], ["V", "16e", 0.6254, 0.6254, 0.6254], ["W", "4c", 0.25, 0.25, 0.25]], "relaxed_in": "r²SCAN", "before_relaxation": {"source": "a calculated one from the Alexandria database", "space_group": "F-43m", "cell": {"a": 7.15}, "sites": [["Hf", "4a", 0, 0, 0], ["V", "16e", 0.6253, 0.6253, 0.6253], ["W", "4c", 0.25, 0.25, 0.25]]}}, "values": {"formation_energy_eV_per_atom": -0.026, "energy_above_hull_meV_per_atom": 26, "cohesive_energy_eV_per_atom": 5.53, "band_gap_eV": 0.0, "states_at_fermi_level_per_eV_per_atom": 1.7, "unenhanced_sommerfeld_coefficient_mJ_per_K2_per_mol_of_atoms": 4.0, "density_g_per_cm3": 10.45, "volume_Å3_per_atom": 14.99, "magnetic_order": "ferromagnetic", "kind_of_order_is_decided_in_this_method": false, "net_moment_μB_per_formula_unit": 0.3, "formation_energy_with_spin_orbit_eV_per_atom": -0.027, "band_gap_with_spin_orbit_eV": 0.0, "dimensions_of_bonding": 3, "is_polar": false, "nearest_neighbours_Å": {"V–V": 2.51, "Hf–V": 2.95, "V–W": 2.95}, "neighbours": {"Hf": "12 V at 2.95 Å and 4 W at 3.08 Å", "V": "6 V (3 at 2.51 and 3 at 2.52 Å), 3 Hf at 2.95 Å and 3 W at 2.95 Å [icosahedron]", "W": "12 V at 2.95 Å and 4 Hf at 3.08 Å"}, "energy_above_that_mixture_meV_per_atom": 26}, "notes_on_the_results": {"notes": ["Its moments are too faint for the states to be ranked, so the kind of order isn't decided.", "DFT often gives a metal weak moments that the real one lacks, so this one's may not be real.", "Its states at the Fermi level have no value with spin–orbit coupling, since the ground state and the further runs with it and without it don't all have the same net moment, which may or may not be the coupling's doing."]}, "run_times": {"relaxation_and_ground_state": ["The learned potential PET-OMat, first guess at the structure, which DFT may not use (6 atoms): 8 s on 4 vCPUs (AMD EPYC).", "r²SCAN single point, 11 runs: from 6 s (6 atoms, 7×7×7 k-mesh, light settings) to 78 s (12 atoms, 256 k-points, spin-polarised, light settings) on 4 vCPUs (AMD EPYC), summing to 4.7 min.", "r²SCAN relaxation, 2 runs (6 atoms, 432 k-points, spin-polarised, 4 steps): 19 to 22 s each on 4 vCPUs (AMD EPYC).", "r²SCAN single point with band energies (6 atoms, 1,024 k-points, bands at 96 k-points, spin-polarised): 34 s on 4 vCPUs (AMD EPYC).", "r²SCAN single point with density of states (6 atoms, 6×6×6 k-mesh, 12×12×12 k-mesh for the density of states, spin-polarised): 13 s on 4 vCPUs (AMD EPYC).", "r²SCAN+SOC single point with density of states (6 atoms, 6×6×6 k-mesh, 12×12×12 k-mesh for the density of states): 26 s on 16 vCPUs (AMD EPYC).", "Together these used 32 vCPU-minutes."]}}